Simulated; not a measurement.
{"formula": "CuIn5Te8", "space_group": "C2", "property": "relaxed structure and formation energy", "method": {"name": "r²SCAN+rVV10", "program": "dft", "known_error": "On compounds with a large volume per atom in our tests, it missed measured formation enthalpies by 0.06 eV per atom and volumes by 1.7% on average. Its competing phases and elements may have used one too. Put on one zero, their energies agreed within 0.13 meV per atom in nine of ten, but about one magnetic run in fifty ended in another state."}, "notes": ["A learned potential took the relaxation's first steps, and DFT finished it. No distortion of lower symmetry was looked for, except any that an order of spins or orbitals brings, so the crystal may be unstable against one.", "The values with spin–orbit coupling rest on a further run, with no atom moved. All the others leave it out.", "The hull is built from a list of measured and predicted phases of these elements, in the same method. Most of those were relaxed by a learned potential and then loosely by DFT, which in a few left the potential's cell as it was.", "In our tests the cohesive energies of 22 transition metals missed by 0.4 eV per atom on average, and a compound carries its elements' errors in proportion.", "A label such as In1 counts that element's sites, in the structure's order.", "The formation energy is relative to fcc Cu, fcc In and trigonal Te.", "The relaxed crystal is itself among the listed phases, one from the Materials Project.", "r²SCAN+rVV10 puts Cu's and Ag's filled d levels too high, so such a compound's gap is typically 0.6 to 1.1 eV too narrow, and can close.", "With spin–orbit coupling a gap in r²SCAN+rVV10 is usually too narrow, so it needn't be nearer the real one than the gap without."], "caution": "Some of these results are doubtful; see the notes after them.", "values": {"formation_energy_eV_per_atom": -0.403, "energy_above_hull_meV_per_atom": 0, "cohesive_energy_eV_per_atom": 3.07, "band_gap_eV": 0.54, "gap_is_direct": true, "least_direct_gap_eV": 0.54, "density_g_per_cm3": 5.79, "volume_Å3_per_atom": 33.95, "magnetic_order": "none", "formation_energy_with_spin_orbit_eV_per_atom": -0.398, "band_gap_with_spin_orbit_eV": 0.41, "least_direct_gap_with_spin_orbit_eV": 0.41, "dimensions_of_bonding": 3, "is_polar": true, "nearest_neighbours_Å": {"Cu–Te": 2.58, "In–Te": 2.78}, "neighbours": {"Cu": "4 Te at 2.58 Å [CuTe₄ tetrahedron, angles 104 to 113°]", "In1, In2, In3 and In4": "4 Te at 2.78 to 2.86 Å [InTe₄ tetrahedron, angles 99 to 118°]", "Te1 and Te4": "3 In at 2.81 to 2.86 Å", "Te2 and Te3": "1 Cu at 2.58 Å and 2 In at 2.78 to 2.79 Å"}, "lowest_mixture_of_other_formulas": [{"formula": "In2Te3", "space_group": "Cc", "share_of_atoms": 0.714, "formation_energy_eV_per_atom": -0.42, "structure_is_from": "our own calculations"}, {"formula": "CuInTe2", "space_group": "I-42d", "share_of_atoms": 0.286, "formation_energy_eV_per_atom": -0.333, "structure_is_from": "the Materials Project"}], "energy_above_that_mixture_meV_per_atom": -8}, "measured": ["Measured on CuIn5Te8 (alloy, I-42m): band gap 0.94 eV (UV-vis absorption)."], "structure": {"cell": {"a": 8.762, "b": 12.396, "c": 8.753, "beta": 90.08}, "sites": [["Cu", "2a", 0, 0, 0], ["In", "2a", 0, 0.4883, 0], ["In", "2b", 0, 0.0085, 0.5], ["In", "2b", 0, 0.498, 0.5], ["In", "4c", 0.2384, 0.2486, 0.7585], ["Te", "4c", 0.0242, 0.6371, 0.7525], ["Te", "4c", 0.0275, 0.1271, 0.2319], ["Te", "4c", 0.2306, 0.8715, 0.9768], ["Te", "4c", 0.2476, 0.8598, 0.5271]], "relaxed_in": "r²SCAN+rVV10", "before_relaxation": {"source": "a calculated one from the Materials Project", "space_group": "C2", "cell": {"a": 8.841, "b": 12.528, "c": 8.846, "beta": 90.06}, "sites": [["Cu", "2a", 0, 0, 0], ["In", "2a", 0, 0.4901, 0], ["In", "2b", 0, 0.0091, 0.5], ["In", "2b", 0, 0.4997, 0.5], ["In", "4c", 0.2388, 0.2496, 0.7579], ["Te", "4c", 0.0217, 0.6371, 0.7521], ["Te", "4c", 0.0233, 0.1263, 0.2326], ["Te", "4c", 0.2317, 0.8737, 0.9809], ["Te", "4c", 0.2482, 0.8625, 0.524]]}}, "notes_on_the_results": {"notes": ["With a gap as narrow as this crystal's, r²SCAN+rVV10 can put the wrong valley lowest, as it does in Ge.", "Through its 4 Te, Cu shares corners with 8 In. Through their 4 Te, In1, In2 and In4 each share corners with 2 Cu and 6 In (In–Te–In 98 to 106°). Through its 4 Te, In3 shares corners with 8 In (In–Te–In 101 to 104°).", "Only estimates put some other structures of this formula higher, so one may still be lower. They rest partly on a stored DFT result in the DFT code's r²SCAN, shifted by a fit to the scale of the DFT code's r²SCAN+rVV10, and partly on a structure that a learned potential relaxed, and DFT didn't. The nearest are in space groups P-42m and F-43m, and are estimated to lie about 5 and 70 meV per atom higher.", "No moments survive from a start with parallel spins.", "The band gap is direct, at Γ."]}, "run_times": {"relaxation_and_ground_state": ["The learned potential PET-MAD, first guess at the structure, which DFT may not use (14 atoms): 10 s on 4 vCPUs (Intel Xeon).", "r²SCAN+rVV10 single point, 3 runs (14 atoms): from 14 s (72 k-points) to 20 s (128 k-points) on 16 vCPUs (AMD EPYC), summing to 51 s.", "r²SCAN+rVV10 single point (14 atoms, 30 k-points): 32 s on 4 vCPUs (AMD EPYC).", "r²SCAN+rVV10 relaxation (14 atoms, 45 k-points, 7 steps): 28 s on 16 vCPUs (AMD EPYC).", "r²SCAN+rVV10 single point with band energies, 2 runs (14 atoms, 48 k-points): 16 s (bands at 21 k-points) and 35 s (bands at 87 k-points) on 16 vCPUs (AMD EPYC).", "r²SCAN+rVV10+SOC single point with band energies, 2 runs (14 atoms, 30 k-points): 38 s (bands at 11 k-points) and 47 s (with a search for the band edges over many further k-points) on 16 vCPUs (AMD EPYC).", "Together these used 60 vCPU-minutes."]}}